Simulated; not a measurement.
{"formula": "InF3", "space_group": "R-3c", "property": "relaxed structure and ground state", "method": {"name": "LDA", "program": "dft", "in_general": "The crystal is relaxed with density functional theory in a plane-wave PAW code, using LDA, the local density approximation, with spin. DFT starts from a learned potential's guess (PET-MAD or PET-OMat) where that lies near the starting structure, and from the starting structure too where the guess goes far. A few collinear magnetic orders are tried wherever a moment survives, and the relaxation keeps the starting symmetry unless such an order lowers it. All this is at 0 K, for perfectly ordered crystals, without zero-point energy, spin–orbit coupling, a Hubbard U or long-range dispersion forces.", "caveats": ["Its PAW files were made for PBE, and in tests two programs' LDA formation energies typically differed by 0.01 eV per atom, and by 0.02 in oxides."]}, "values": {"volume_Å3_per_atom": 13.58, "density_g_per_cm3": 5.25, "formation_energy_eV_per_atom": -2.677, "band_gap_eV": 4.26, "least_direct_gap_eV": 4.26, "magnetic_order": "none"}, "structure": {"cell": {"a": 5.084, "c": 14.561}, "sites": [["In", "6b", 0, 0, 0], ["F", "18e", 0.3459, 0, 0.25]], "relaxed_in": "LDA", "starting_structure": "a measured one from the Crystallography Open Database", "before_relaxation": {"space_group": "R-3c", "cell": {"a": 5.41, "c": 14.377}, "sites": [["In", "6b", 0, 0, 0], ["F", "18e", 0.3916, 0, 0.25]]}}, "measured": ["Measured at an unlisted temperature: a = 5.410 Å and c = 14.377 Å (Hoppe and Kissel, Journal of Fluorine Chemistry 24, 327, 1984; COD 1535574). The relaxed volume is 10.6% smaller. In the measured cell, the relaxed fractional coordinates put every atom within 0.25 Å of its measured place."], "notes_on_the_results": {"notes": ["Relaxed InF₃: space group R-3c, 8 atoms in the primitive cell, 13.58 Å³ per atom, 5.25 g/cm³", "Neighbours: In has 6 F at 2.06 Å [InF₆ octahedron]. F has 2 In at 2.06 Å (135° apart). The shortest In–In distance is 3.81 Å.", "DFT ends in this structure both from the starting structure and from a learned potential's guess.", "Formation energy: −2.677 eV per atom, from tetragonal In (space group I4/mmm) and F₂ molecules.", "Magnetism: no moments survive from a start with parallel spins.", "Band gap (LDA): 4.26 eV, direct, at Γ. The valence bands are as high at the zone-boundary point k = (0, 0.5, 1), to within 0.01 eV. Here k is in the reciprocal axes of the conventional cell."]}, "run_times": {"this_calculation": ["LDA single point, 3 runs (8 atoms): from 2 s (432 k-points) to 3 s (108 k-points, spin-polarised) on 4 vCPUs (AMD EPYC), summing to 8 s.", "LDA relaxation, 3 runs (8 atoms): from 2 s (4×4×4 k-mesh, 2 steps) to 5 s (4×4×4 k-mesh, 7 steps) on 4 vCPUs (AMD EPYC), summing to 12 s.", "LDA single point with band energies, 2 runs (8 atoms, 108 k-points): 2 s (bands at 65 k-points) and 2 s (bands at 24 k-points) on 4 vCPUs (AMD EPYC).", "Together these used 96 vCPU-seconds."]}}